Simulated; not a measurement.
{"formula": "Y8PdCu2", "space_group": "C2/m", "property": "electric field gradients and quadrupole couplings", "method": {"name": "r²SCAN", "program": "our DFT code", "known_error": "In our tests on 74 crystals, none a known magnet or with a U, 83 quadrupole couplings lay typically 10% from the measured ones, but small ones can be far off, and in four salts with nearly degenerate d orbitals Fe's Mössbauer splittings were mostly 1.6 to 3 times too large."}, "notes": ["The gradients are for atoms at rest. Vzz is the tensor's principal value of largest size. A coupling is the size of eQVzz/h, for the isotope's tabulated quadrupole moment Q (Stone, IAEA, INDC(NDS)-0833, 2021). A site's number counts its element's sites in the structure's order.", "The gradient at Pd is what is left of large parts that cancel. In our repeats of gradients over 0.3 × 10²¹ V/m² that passed our other checks, our DFT code's and VASP's sizes differed by over a quarter at 3 of 36 sites of Pd and 12 of 55 of Pt.", "The gradients are those of the magnetic state, whose order, uneven filling of the orbitals or slight distortion can give a site a gradient or an asymmetry that the structure's symmetry forbids. Where it makes a site's atoms differ, the largest is given. An NQR line leaves out the hyperfine field of that order, which would split it."], "caution": "Some of these results are doubtful; see the notes after them.", "values": {"sites": {"Y1": {"Vzz_1e21_V_per_m2": -3.81, "asymmetry": 0.31}, "Y2": {"Vzz_1e21_V_per_m2": -4.27, "asymmetry": 0.11}, "Y3": {"Vzz_1e21_V_per_m2": 2.68, "asymmetry": 0.66}, "Y4": {"Vzz_1e21_V_per_m2": 2.03, "asymmetry": 0.67}, "Pd": {"Vzz_1e21_V_per_m2": 3.16, "asymmetry": 0.2, "isotope": "105Pd", "quadrupole_coupling_size_MHz": 50.5, "highest_NQR_line_MHz": 15.0}, "Cu": {"Vzz_1e21_V_per_m2": -4.48, "asymmetry": 0.86, "Vzz_axis": "along b", "isotope": "63Cu", "quadrupole_coupling_size_MHz": 23.8, "highest_NQR_line_MHz": 13.3}}}, "structure": {"cell": {"a": 17.591, "b": 5.119, "c": 6.719, "beta": 107.23}, "sites": [["Y", "4i", 0.0908, 0, 0.4495], ["Y", "4i", 0.1711, 0, 0.9836], ["Y", "4i", 0.3007, 0, 0.6661], ["Y", "4i", 0.4656, 0, 0.2098], ["Pd", "2a", 0, 0, 0], ["Cu", "4i", 0.3179, 0, 0.2733]], "relaxed_in": "r²SCAN", "starting_structure": "a calculated one from the Alexandria database"}, "ground_state": {"method": "r²SCAN", "program": "our DFT code", "energy_above_hull_meV_per_atom": 48, "magnetic_order": "ferromagnetic"}, "notes_on_the_results": {"notes": ["By Löwdin's projections, Cu's d orbitals hold 9.66 electrons, and dxy + dx²−y² − (dxz + dyz)/2 − dz² is +0.01, with z along the axis of Vzz. These counts move charge from anions to cations, so they compare only between sites with like neighbours, and to about 0.03 electron. A positive imbalance makes Vzz more positive, but uneven p orbitals, which aren't counted, often outweigh it.", "At Y1, Y2, Y3, Y4 and Pd, a coarser mesh of k-points may change the gradient by up to a quarter, or by 0.04 × 10²¹ V/m² where it is small.", "Where the asymmetry is near 1, Vzz's sign and axis say little.", "The remaining notes are on the crystal's structure and ground state.", "DFT often gives a metal weak moments that the real one lacks, so this one's may not be real."]}, "run_times": {"this_property": ["Our DFT code, r²SCAN single point with electric field gradients, 2 runs (11 atoms, spin-polarised): 65 s (320 k-points) and 2.4 min (800 k-points) on 16 vCPUs (AMD EPYC).", "Our DFT code, r²SCAN single point (11 atoms, 320 k-points, spin-polarised): 71 s on 16 vCPUs (AMD EPYC).", "Together these used 74 vCPU-minutes."]}}